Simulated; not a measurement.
{"formula": "ScCo2", "space_group": "Fd-3m", "property": "magnetic order and moments", "units": {"net spin moment": "μB per formula unit", "spin moment of Sc": "μB", "spin moment of Co": "μB"}, "notes": ["An atom's calculated moment is the spin within a sphere whose radius is about 0.4 of its shortest bond. That isn't what is measured: in an ionic crystal it leaves out part of the ion's spin, a tenth in one test. So no difference from a measured moment is worked out.", "The measured volume is a single paper's, mostly at room temperature, and other papers' can differ from it by 1 or 2%.", "A ground state's magnetic order is among collinear orders.", "A ground state's net spin moment is of the spins alone.", "A ground state's spin moment of Sc is of the spin within an atomic sphere.", "A ground state's spin moment of Co is of the spin within an atomic sphere.", "A hybrid's magnetic order is among a few collinear orders from r²SCAN's search.", "The starting structure is a measured one from the Crystallography Open Database, with 6 atoms in the primitive cell.", "Each ground state has the lowest of a few collinear magnetic orders, which needn't be the real crystal's.", "A method without structure_from relaxed the crystal itself. Its time sums all of its runs on this crystal, with any search of magnetic orders. A method with structure_from starts from that ground state, whose runs its time leaves out, and so does one with relaxed_again_from, which then relaxes the crystal by its own method. Runs on elements and free atoms, which many crystals share, are mostly left out too. Machines differ, so like runs' times can differ severalfold. K-points are counted before symmetry."], "calculated": {"the local density approximation": [{"method": "LDA", "program": "our DFT code", "values": {"magnetic order": "none", "net spin moment": 0.0, "spin moment of Sc": 0.0, "spin moment of Co": 0.0}, "volume_above_measured_percent": -9.4, "vCPU_hours": 0.1, "longest_run": "Our DFT code, LDA single point (12 atoms, 256 k-points, spin-polarised, light settings): 21 s on 4 vCPUs (Intel Xeon)"}], "GGAs": [{"method": "AM05", "program": "VASP 6.6.1", "values": {"magnetic order": "none", "net spin moment": 0.0, "spin moment of Sc": 0.0, "spin moment of Co": 0.0}, "volume_above_measured_percent": -6.6}, {"method": "BLYP", "program": "our DFT code", "values": {"magnetic order": "ferromagnetic", "net spin moment": 1.72, "spin moment of Sc": 0.22, "spin moment of Co": 1.07}, "volume_above_measured_percent": 3.5, "vCPU_hours": 0.21, "longest_run": "Our DFT code, BLYP single point (12 atoms, 256 k-points, spin-polarised, light settings): 25 s on 4 vCPUs (Intel Xeon)"}, {"method": "PBE", "program": "VASP 6.6.1", "values": {"magnetic order": "ferromagnetic", "net spin moment": 1.77, "spin moment of Sc": 0.24, "spin moment of Co": 1.12}, "volume_above_measured_percent": 0.3}, {"method": "PBE", "program": "our DFT code", "values": {"magnetic order": "ferromagnetic", "net spin moment": 1.78, "spin moment of Sc": 0.24, "spin moment of Co": 1.13}, "volume_above_measured_percent": 0.2, "vCPU_hours": 0.39, "longest_run": "Our DFT code, PBE single point (6 atoms, 7×7×7 k-mesh, spin-polarised, light settings): 32 s on 16 vCPUs (Intel Xeon)"}, {"method": "PBEsol", "program": "our DFT code", "qualified_as": {"magnetic order": "undecided"}, "values": {"magnetic order": "none", "net spin moment": 0.0, "spin moment of Sc": 0.0, "spin moment of Co": 0.0}, "volume_above_measured_percent": -6.3, "vCPU_hours": 0.38, "longest_run": "Our DFT code, PBEsol single point (6 atoms, 432 k-points, spin-polarised, light settings): 34 s on 4 vCPUs (Intel Xeon)"}, {"method": "PBEsol", "program": "VASP 6.6.1", "qualified_as": {"magnetic order": "undecided"}, "values": {"magnetic order": "none", "net spin moment": 0.0, "spin moment of Sc": 0.0, "spin moment of Co": 0.0}, "volume_above_measured_percent": -6.2}, {"method": "revPBE", "program": "our DFT code", "values": {"magnetic order": "ferromagnetic", "net spin moment": 1.87, "spin moment of Sc": 0.28, "spin moment of Co": 1.22}, "volume_above_measured_percent": 2.6, "vCPU_hours": 0.32, "longest_run": "Our DFT code, revPBE single point (12 atoms, 256 k-points, spin-polarised, light settings): 25 s on 4 vCPUs (Intel Xeon)"}, {"method": "RPBE", "program": "our DFT code", "values": {"magnetic order": "ferromagnetic", "net spin moment": 1.89, "spin moment of Sc": 0.29, "spin moment of Co": 1.24}, "volume_above_measured_percent": 3.5, "vCPU_hours": 0.36, "longest_run": "Our DFT code, RPBE single point (6 atoms, 7×7×7 k-mesh, spin-polarised, light settings): 29 s on 4 vCPUs (Intel Xeon)"}], "GGAs with dispersion forces": [{"method": "BEEF-vdW", "program": "VASP 6.6.1", "values": {"magnetic order": "ferromagnetic", "net spin moment": 1.89, "spin moment of Sc": 0.32, "spin moment of Co": 1.28}, "volume_above_measured_percent": 2.2}, {"method": "optB86b-vdW", "program": "VASP 6.6.1", "values": {"magnetic order": "ferromagnetic", "net spin moment": 1.64, "spin moment of Sc": 0.2, "spin moment of Co": 1.02}, "volume_above_measured_percent": -2.9}, {"method": "optB88-vdW", "program": "VASP 6.6.1", "qualified_as": {"magnetic order": "undecided"}, "values": {"magnetic order": "ferromagnetic", "net spin moment": 1.6, "spin moment of Sc": 0.2, "spin moment of Co": 0.99}, "volume_above_measured_percent": -1.7}, {"method": "PBE+D3", "program": "our DFT code", "values": {"magnetic order": "ferromagnetic", "net spin moment": 1.61, "spin moment of Sc": 0.2, "spin moment of Co": 1.0}, "volume_above_measured_percent": -3.6, "vCPU_hours": 0.24, "longest_run": "Our DFT code, PBE+D3 single point (12 atoms, 500 k-points, spin-polarised): 47 s on 4 vCPUs (Intel Xeon)"}, {"method": "rev-vdW-DF2", "program": "VASP 6.6.1", "qualified_as": {"magnetic order": "undecided"}, "values": {"magnetic order": "ferromagnetic", "net spin moment": 1.62, "spin moment of Sc": 0.2, "spin moment of Co": 1.0}, "volume_above_measured_percent": -2.7}, {"method": "revPBE+D3", "program": "our DFT code", "values": {"magnetic order": "ferromagnetic", "net spin moment": 1.61, "spin moment of Sc": 0.21, "spin moment of Co": 1.01}, "volume_above_measured_percent": -4.7, "vCPU_hours": 0.35, "longest_run": "Our DFT code, revPBE+D3 single point (12 atoms, 216 k-points, spin-polarised, light settings): 28 s on 4 vCPUs (AMD EPYC)"}, {"method": "rVV10", "program": "VASP 6.6.1", "values": {"magnetic order": "ferromagnetic", "net spin moment": 1.68, "spin moment of Sc": 0.22, "spin moment of Co": 1.06}, "volume_above_measured_percent": 0.9}, {"method": "vdW-DF-cx", "program": "VASP 6.6.1", "qualified_as": {"magnetic order": "undecided"}, "values": {"magnetic order": "ferromagnetic", "net spin moment": 1.59, "spin moment of Sc": 0.2, "spin moment of Co": 0.99}, "volume_above_measured_percent": -4.2}, {"method": "vdW-DF2", "program": "VASP 6.6.1", "values": {"magnetic order": "ferromagnetic", "net spin moment": 1.72, "spin moment of Sc": 0.25, "spin moment of Co": 1.1}, "volume_above_measured_percent": 5.8}], "meta-GGAs": [{"method": "LAK", "program": "VASP 6.6.1", "values": {"magnetic order": "ferromagnetic", "net spin moment": 2.62, "spin moment of Sc": 0.46, "spin moment of Co": 1.92}, "volume_above_measured_percent": 7.6}, {"method": "MS2", "program": "VASP 6.6.1", "notes": ["In our tests on magnetic metals, MS2's runs in VASP on one structure settled in states up to 0.17 eV per atom apart."], "values": {"magnetic order": "ferromagnetic", "net spin moment": 1.34, "spin moment of Sc": 0.13, "spin moment of Co": 0.81}, "volume_above_measured_percent": -1.4}, {"method": "revTPSS", "program": "VASP 6.6.1", "values": {"magnetic order": "ferromagnetic", "net spin moment": 1.77, "spin moment of Sc": 0.21, "spin moment of Co": 1.1}, "volume_above_measured_percent": -3.5}, {"method": "r²SCAN", "program": "our DFT code", "notes": ["In our tests r²SCAN made most magnetic metals' net moments too large, a few by over half. A weak moment can be several times too large, and even a large one may not be real."], "values": {"magnetic order": "ferromagnetic", "net spin moment": 2.1, "spin moment of Sc": 0.43, "spin moment of Co": 1.53}, "volume_above_measured_percent": 0.3, "vCPU_hours": 0.44, "H100_GPU_hours": 0.00093, "longest_run": "Our DFT code, r²SCAN single point (12 atoms, 578 k-points, spin-polarised): 80 s on 4 vCPUs (AMD EPYC)"}, {"method": "r²SCAN", "program": "VASP 6.6.1", "notes": ["In our tests r²SCAN made most magnetic metals' net moments too large, a few by over half. A weak moment can be several times too large, and even a large one may not be real."], "values": {"magnetic order": "ferromagnetic", "net spin moment": 2.17, "spin moment of Sc": 0.43, "spin moment of Co": 1.56}, "volume_above_measured_percent": -0.1}, {"method": "r²SCAN", "program": "ABINIT 10.8.3", "notes": ["In our tests r²SCAN made most magnetic metals' net moments too large, a few by over half. A weak moment can be several times too large, and even a large one may not be real."], "values": {"magnetic order": "ferromagnetic", "net spin moment": 2.16, "spin moment of Sc": 0.43, "spin moment of Co": 1.56}, "volume_above_measured_percent": 0.6}, {"method": "r²SCAN+D3", "program": "our DFT code", "notes": ["In our tests, without D3, r²SCAN made most magnetic metals' net moments too large, a few by over half. A weak moment can be several times too large, and even a large one may not be real."], "values": {"magnetic order": "ferromagnetic", "net spin moment": 2.06, "spin moment of Sc": 0.42, "spin moment of Co": 1.5}, "volume_above_measured_percent": -1.5, "vCPU_hours": 0.32, "longest_run": "Our DFT code, r²SCAN+D3 single point (12 atoms, 256 k-points, spin-polarised, light settings): 27 s on 4 vCPUs (Intel Xeon)"}, {"method": "r²SCAN+D4", "program": "our DFT code", "notes": ["In our tests, without D4, r²SCAN made most magnetic metals' net moments too large, a few by over half. A weak moment can be several times too large, and even a large one may not be real."], "values": {"magnetic order": "ferromagnetic", "net spin moment": 2.07, "spin moment of Sc": 0.42, "spin moment of Co": 1.51}, "volume_above_measured_percent": -0.7, "vCPU_hours": 0.54, "longest_run": "Our DFT code, r²SCAN+D4 single point (12 atoms, 578 k-points, spin-polarised): 41 s on 16 vCPUs (AMD EPYC)"}, {"method": "r²SCAN+rVV10", "program": "our DFT code", "notes": ["In our tests, without rVV10, r²SCAN made most magnetic metals' net moments too large, a few by over half. A weak moment can be several times too large, and even a large one may not be real."], "values": {"magnetic order": "ferromagnetic", "net spin moment": 2.08, "spin moment of Sc": 0.42, "spin moment of Co": 1.51}, "volume_above_measured_percent": -0.8, "vCPU_hours": 0.57, "longest_run": "Our DFT code, r²SCAN+rVV10 relaxation (12 atoms, 256 k-points, spin-polarised, 7 steps): 35 s on 16 vCPUs (AMD EPYC)"}], "hybrid functionals": [{"method": "B3LYP", "program": "our DFT code", "qualified_as": {"magnetic order": "its energy against the other sort of order wasn't established", "net spin moment": "in its own antiferromagnetic order"}, "values": {"magnetic order": "antiferromagnetic", "net spin moment": 0.0, "spin moment of Sc": 0.41, "spin moment of Co": 1.85}, "volume_above_measured_percent": 10.5, "vCPU_hours": 28, "H100_GPU_hours": 0.00093, "longest_run": "Our DFT code, B3LYP relaxation (12 atoms, 108 k-points, spin-polarised, 7 steps): 42 min on 16 vCPUs (Intel Xeon)"}, {"method": "HSE06", "program": "our DFT code", "qualified_as": {"magnetic order": "its energy against the other sort of order wasn't established", "net spin moment": "in its own antiferromagnetic order"}, "values": {"magnetic order": "antiferromagnetic", "net spin moment": 0.0, "spin moment of Sc": 0.44, "spin moment of Co": 1.97}, "volume_above_measured_percent": 10.3, "vCPU_hours": 19, "H100_GPU_hours": 0.00093, "longest_run": "Our DFT code, HSE06 relaxation (12 atoms, 108 k-points, spin-polarised, 7 steps): 28 min on 16 vCPUs (Intel Xeon)"}, {"method": "HSE06+D3", "program": "our DFT code", "qualified_as": {"net spin moment": "in its own antiferromagnetic order"}, "notes": ["In a magnetic alloy or element, HSE06+D3 has several states of the d orbitals, and one of lower symmetry may lie below this one. In our tests in HSE06 one did in four of eight such metals, by 0.04 to 0.21 eV per atom. Opposed spins can themselves lower the symmetry and reach such a state, so the difference between the two orders may be off by as much."], "values": {"magnetic order": "antiferromagnetic", "net spin moment": 0.0, "spin moment of Sc": 0.41, "spin moment of Co": 1.89}, "volume_above_measured_percent": 3.3, "vCPU_hours": 18, "longest_run": "Our DFT code, HSE06+D3 relaxation (12 atoms, 108 k-points, spin-polarised, 9 steps): 44 min on 16 vCPUs (Intel Xeon)"}, {"method": "HSEsol", "program": "our DFT code", "qualified_as": {"net spin moment": "in its own antiferromagnetic order"}, "notes": ["In a magnetic alloy or element, HSEsol has several states of the d orbitals, and one of lower symmetry may lie below this one. In our tests in HSE06 one did in four of eight such metals, by 0.04 to 0.21 eV per atom. Opposed spins can themselves lower the symmetry and reach such a state, so the difference between the two orders may be off by as much."], "values": {"magnetic order": "antiferromagnetic", "net spin moment": 0.0, "spin moment of Sc": 0.4, "spin moment of Co": 1.89}, "volume_above_measured_percent": 4.2, "vCPU_hours": 19, "H100_GPU_hours": 0.00093, "longest_run": "Our DFT code, HSEsol relaxation (12 atoms, 108 k-points, spin-polarised, 7 steps): 45 min on 16 vCPUs (Intel Xeon)"}, {"method": "PBE0", "program": "our DFT code", "qualified_as": {"magnetic order": "its energy against the other sort of order wasn't established"}, "values": {"magnetic order": "ferrimagnetic", "net spin moment": 0.1, "spin moment of Sc": 0.51, "spin moment of Co": 2.01}, "volume_above_measured_percent": 9.7, "vCPU_hours": 32, "H100_GPU_hours": 0.00093, "longest_run": "Our DFT code, PBE0 relaxation (12 atoms, 108 k-points, spin-polarised, 7 steps): 42 min on 16 vCPUs (Intel Xeon)"}, {"method": "r²SCAN0", "program": "our DFT code", "qualified_as": {"net spin moment": "in its own antiferromagnetic order"}, "notes": ["In a magnetic alloy or element, r²SCAN0 has several states of the d orbitals, and one of lower symmetry may lie below this one. In our tests in HSE06 one did in four of eight such metals, by 0.04 to 0.21 eV per atom. Opposed spins can themselves lower the symmetry and reach such a state, so the difference between the two orders may be off by as much."], "values": {"magnetic order": "antiferromagnetic", "net spin moment": 0.0, "spin moment of Sc": 0.53, "spin moment of Co": 2.1}, "volume_above_measured_percent": 13.0, "vCPU_hours": 27, "H100_GPU_hours": 0.00093, "longest_run": "Our DFT code, r²SCAN0 relaxation (12 atoms, 108 k-points, spin-polarised, 9 steps): 36 min on 16 vCPUs (Intel Xeon)"}, {"method": "r²SCANh", "program": "our DFT code", "qualified_as": {"magnetic order": "undecided", "net spin moment": "in its own antiferromagnetic order"}, "notes": ["In a magnetic alloy or element, r²SCANh has several states of the d orbitals, and one of lower symmetry may lie below this one. In our tests in HSE06 one did in four of eight such metals, by 0.04 to 0.21 eV per atom. Opposed spins can themselves lower the symmetry and reach such a state, so the difference between the two orders may be off by as much."], "values": {"magnetic order": "antiferromagnetic", "net spin moment": 0.0, "spin moment of Sc": 0.4, "spin moment of Co": 1.86}, "volume_above_measured_percent": 5.4, "vCPU_hours": 13, "H100_GPU_hours": 0.00093, "longest_run": "Our DFT code, r²SCANh relaxation (12 atoms, 108 k-points, spin-polarised, 7 steps): 32 min on 16 vCPUs (AMD EPYC)"}]}, "without_a_value": [{"methods": ["vdW-DF3-opt2 in VASP"], "why": "It gave no result. The structure did not settle into a minimum."}, {"methods": ["PBE+U in our DFT code"], "why": "Our set-up doesn't run it: PBE+U's Hubbard U and elements' energies were fitted to oxides, and don't hold in an alloy."}, {"methods": ["SCAN in VASP"], "why": "Our set-up doesn't run it."}, {"methods": ["r²SCAN-L in VASP"], "why": "Our set-up doesn't run it."}, {"methods": ["OFR2 in VASP"], "why": "Our set-up doesn't run it."}], "notes_on_the_results": {"notes_on_several_methods": [{"methods": ["B3LYP", "HSE06", "HSE06+D3", "HSEsol", "PBE0", "r²SCAN0", "r²SCANh"], "note": "Its relaxed structure has space group R3m."}]}}